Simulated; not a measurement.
{"formula": "Fe2CoNi9", "space_group": "P4/mmm", "property": "magnetic ground state among collinear orders", "method": {"name": "r²SCAN", "program": "dft", "known_error": "On metals of V to Ni other than oxides and halides in our tests, it told rightly whether a magnet has a net moment or is an antiferromagnet in 82 of 96, made strong magnets' net moments 14% too large on average, and gave moments to 13 of 22 that have no magnetic order. Its competing phases and elements may have used any of our builds. Put on one zero, their energies agreed within 0.13 meV per atom in nine of ten, but about one magnetic run in fifty ended in another state."}, "notes": ["The moments are spins alone, and a site's is that within a sphere whose radius is about 0.4 of its atom's shortest bond.", "A label such as Ni1 counts that element's sites, in the structure's order.", "Moments that are too large can reverse the polarisation's sign, as they do in iron.", "r²SCAN puts the magnetic metals Cr, Fe and Co too low in energy beside many of their compounds, so one that has been made can seem unstable, most of all where that element is among its competing phases.", "In our tests r²SCAN made most magnetic metals' net moments too large, a few by over half. A weak moment can be several times too large, and even a large one may not be real."], "caution": "Some of these results are doubtful; see the notes after them.", "values": {"magnetic_order": "ferromagnetic", "kind_of_order_is_decided_in_this_method": true, "net_moment_μB_per_formula_unit": 14.75, "magnetisation_T": 1.33, "site_moments_μB": {"Fe": 3.17, "Co": 2.06, "Ni1": 0.85, "Ni2": 0.8, "Ni3": 0.82, "Ni4": 0.79}, "spin_polarisation_at_fermi_level_percent": -62, "list_of_orders": [{"order": "parallel spins", "energy_meV_per_magnetic_atom": 0}, {"order": "spins opposed in none of the Fe–Fe pairs at 3.50 Å, none of the Co–Fe pairs at 3.53 Å and all of the Fe–Fe pairs at 3.53 Å", "energy_meV_per_magnetic_atom": 39}, {"order": "spins opposed in 1/4 of the Fe–Fe pairs at 3.50 Å, none of the Co–Fe pairs at 3.53 Å and none of the Fe–Fe pairs at 3.53 Å", "energy_meV_per_magnetic_atom": 52}, {"order": "Co opposed to Fe (spins opposed in none of the Fe–Fe pairs at 3.50 Å, all of the Co–Fe pairs at 3.53 Å and none of the Fe–Fe pairs at 3.53 Å)", "energy_meV_per_magnetic_atom": 54}, {"order": "spins opposed in all of the Fe–Fe pairs at 3.50 Å, none of the Co–Fe pairs at 3.53 Å and none of the Fe–Fe pairs at 3.53 Å", "energy_meV_per_magnetic_atom": 100}]}, "structure": {"cell": {"a": 3.496, "c": 10.587}, "sites": [["Fe", "2g", 0, 0, 0.3332], ["Co", "1a", 0, 0, 0], ["Ni", "1c", 0.5, 0.5, 0], ["Ni", "2e", 0, 0.5, 0.5], ["Ni", "2h", 0.5, 0.5, 0.3328], ["Ni", "4i", 0, 0.5, 0.1666]], "relaxed_in": "r²SCAN", "starting_structure": "a calculated one from the Alexandria database"}, "ground_state": {"method": "r²SCAN", "program": "dft", "energy_above_hull_meV_per_atom": 11}, "notes_on_the_results": {"notes": ["By their coarse meshes of k-points, the list's energies can be several meV off.", "The polarisation is averaged over about 0.1 eV, and is negative since it favours the minority spin.", "This is the lowest state found from 16 collinear starts. The list's distances and energies, per Fe or Co or Ni atom, are from rougher runs with fewer k-points, on the structure relaxed from parallel spins. With the two compared states relaxed and with the full k-points, the best other state lies 41 meV per Fe or Co or Ni atom higher. The list leaves out further states, from +66 up."]}}